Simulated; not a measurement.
{"formula": "HgZnGeS4", "space_group": "I-4", "property": "band gap", "method": {"name": "HSE06, without phonons or spin–orbit coupling, but for the values that name the coupling", "program": "dft", "known_error": "In our tests on 150 semiconductors to which it gave 1 to 4 eV, HSE06 missed the measured gap by 0.3 eV on average, and was up to about 1 eV too narrow in ionic ones."}, "notes": ["The change that spin–orbit coupling makes to the gap is from HSE06 made self-consistent with it.", "Coordinates of k are in the reciprocal axes of the conventional cell."], "structure": {"cell": {"a": 5.252, "c": 11.426}, "sites": [["Hg", "2a", 0, 0, 0], ["Zn", "2c", 0, 0.5, 0.25], ["Ge", "2d", 0, 0.5, 0.75], ["S", "8g", 0.2136, 0.2346, 0.6327]], "relaxed_in": "r²SCAN", "starting_structure": "a calculated one, made by putting other elements into a structure from the Materials Project or the Crystallography Open Database and relaxing it with the learned potential PET-OMat"}, "values": {"band_gap_eV": 2.41, "gap_type": "indirect, but nearly direct", "valence_top_at": "zone-boundary point k = (0.5, 0.5, 0.5)", "conduction_bottom_at": "Γ", "least_direct_gap_eV": 2.43, "least_direct_gap_at": "Γ", "band_gap_with_spin_orbit_eV": 2.39, "least_direct_gap_with_spin_orbit_eV": 2.41}, "ground_state": {"method": "r²SCAN", "program": "dft", "energy_above_hull_meV_per_atom": 30, "band_gap_eV": 1.75, "band_gap_with_spin_orbit_eV": 1.74, "magnetic_order": "none"}, "run_times": {"this_property": ["HSE06 single point with band energies, 2 runs (7 atoms): 7 s (32 k-points, bands at 1 k-point) and 16 s (75 k-points, bands at 3 k-points) on 16 vCPUs (Intel Xeon).", "HSE06+SOC single point with band energies (7 atoms, 32 k-points, bands at 1 k-point): 30 s on 16 vCPUs (Intel Xeon).", "Together these used 14 vCPU-minutes."]}}